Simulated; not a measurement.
{"formula": "ZnMnIrO6", "space_group": "P-31c", "property": "altermagnetism and spin splitting", "method": {"name": "r²SCAN+U (U = 1.7 eV on Mn)", "program": "dft", "known_error": "Its classing of a given order agreed with a second analysis for all 137 antiferromagnets in our tests, so it is as sure as the calculated order and structure."}, "notes": ["These values belong to the calculated collinear order, which may well not be the real one, and another order would have others.", "The values leave out spin–orbit coupling.", "The remaining notes are on the crystal's structure and ground state.", "r²SCAN+U can choose the wrong magnetic order, or give one to a crystal that really has none."], "caution": "The crystal's structure or ground state is in some doubt; see the notes after the results.", "structure": {"cell": {"a": 4.955, "c": 8.821}, "sites": [["Zn", "2b", 0, 0, 0], ["Mn", "2c", "1/3", "2/3", 0.25], ["Ir", "2d", "2/3", "1/3", 0.25], ["O", "12i", 0.0053, 0.3554, 0.1331]], "relaxed_in": "r²SCAN+U (U = 1.7 eV on Mn)", "starting_structure": "a calculated one from the Alexandria database"}, "values": {"is_altermagnet": false, "largest_spin_moment_within_a_sphere_μB": 2.57}, "ground_state": {"method": "r²SCAN+U", "program": "dft", "energy_above_hull_meV_per_atom": 63, "magnetic_order": "antiferromagnetic", "kind_of_order_is_decided_in_this_method": false}, "notes_on_the_results": {"notes": ["In the calculated order, spins are opposed in 1/3 of the Ir–Mn pairs at 2.86 Å. The real crystal's pattern can be another.", "It isn't an altermagnet, since a translation takes one spin's atoms to the other's, which makes the two spins' bands the same at every k-point. None of the orders that were searched is one.", "The remaining notes are on the crystal's structure and ground state.", "The magnetic order is undecided, since the states that were compared may fill their orbitals differently.", "The crystal has moments on Ir, which has no U, and in our tests on such compounds the gap in r²SCAN+U was typically a third of HSE06's.", "The ground state leaves out spin–orbit coupling, which is strong on Ir, and can change or remove the moments, and with them the order and any gap.", "A further run with spin–orbit coupling ended with markedly other moments than the ground state's, which may or may not be the coupling's doing."]}}